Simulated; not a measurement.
{"formula": "Na2BeF4", "space_group": "P2_1/c", "property": "Seebeck coefficient against doping and temperature", "of": {"carriers": "holes"}, "method": {"name": "Boltzmann equation at a constant relaxation time, on HSE06's bands with spin–orbit coupling, as our own script fitted them to its levels and r²SCAN's", "program": "The DFT code and BoltzTraP2 26.3.1", "known_error": "In our only tests with gaps over 1 eV in r²SCAN, on three oxides and TiCoSb, whose gaps reach 2.2 eV, it fell short of all 14 measured coefficients, typically by a third."}, "notes": ["BoltzTraP2 interpolated the bands from 92 k-points that symmetry leaves distinct, and misses further points near the edges by about 1 meV.", "Each mass is that of one parabolic band with as many holes and the same conductivity or Seebeck coefficient.", "The values without an axis are for grains of all orientations side by side. In so low a symmetry the axes are the conductivity's principal ones, which are found anew at each doping and temperature.", "While one sign of carrier conducts, the coefficient depends on how the relaxation time changes with energy, and not on its length. The second set of values has scattering in proportion to the density of states, which in doped crystals missed measurements by more, nearly always falling short, and sometimes had the wrong sign.", "Doping only moves the Fermi level in the static crystal's bands, which is crude at 10²¹ per cm³. Phonon drag and polarons are left out, and whether the crystal can be so doped or so heated isn't calculated.", "The remaining notes are on the crystal's structure and ground state.", "The gap of a halide in r²SCAN is typically 25 to 35% too narrow, by our tests."], "caution": "Some of these results are doubtful; see the notes after them.", "structure": {"cell": {"a": 5.533, "b": 7.926, "c": 8.773, "beta": 118.44}, "sites": [["Na", "4e", 0.0865, 0.1562, 0.3735], ["Na", "4e", 0.3531, 0.0137, 0.1338], ["Be", "4e", 0.2544, 0.6952, 0.9621], ["F", "4e", 0.0154, 0.6821, 0.433], ["F", "4e", 0.1743, 0.6067, 0.7896], ["F", "4e", 0.2876, 0.5644, 0.1015], ["F", "4e", 0.4818, 0.1957, 0.9777]], "relaxed_in": "r²SCAN", "starting_structure": "a measured one from the Crystallography Open Database"}, "values": {"net_doping_per_cm3": [1e+18, 1e+19, 1e+20, 1e+21], "seebeck_coefficient_microvolt_per_K": {"300 K": [855, 657, 459, 262], "600 K": [911, 713, 515, 316], "900 K": [938, 739, 541, 342]}, "seebeck_coefficient_with_scattering_by_density_of_states_microvolt_per_K": {"300 K": [843, 644, 447, 256], "600 K": [907, 708, 510, 312], "900 K": [932, 734, 536, 337]}, "seebeck_coefficient_by_axis_microvolt_per_K": {"best conducting": {"300 K": [858, 660, 461, 264], "600 K": [906, 708, 510, 311], "900 K": [927, 729, 530, 331]}, "second": {"300 K": [843, 645, 447, 250], "600 K": [916, 718, 520, 322], "900 K": [945, 747, 548, 350]}, "third": {"300 K": [872, 674, 475, 277], "600 K": [916, 718, 520, 321], "900 K": [950, 752, 553, 355]}}, "conductivity_over_relaxation_time_1e18_per_ohm_m_s": {"300 K": [0.00059, 0.0059, 0.058, 0.56], "600 K": [0.00044, 0.0044, 0.044, 0.43], "900 K": [0.00036, 0.0036, 0.036, 0.36]}, "conductivity_over_relaxation_time_by_axis_1e18_per_ohm_m_s": {"best conducting": {"300 K": [0.00087, 0.0087, 0.087, 0.83], "600 K": [0.00065, 0.0065, 0.065, 0.64], "900 K": [0.00051, 0.0051, 0.051, 0.5]}, "second": {"300 K": [0.00061, 0.0061, 0.06, 0.57], "600 K": [0.00044, 0.0044, 0.044, 0.43], "900 K": [0.00037, 0.0037, 0.037, 0.37]}, "third": {"300 K": [0.00028, 0.0028, 0.028, 0.27], "600 K": [0.00023, 0.0023, 0.023, 0.22], "900 K": [0.00019, 0.0019, 0.019, 0.19]}}, "fermi_level_below_the_valence_band_top_eV": {"300 K": [-0.21, -0.15, -0.09, -0.03], "600 K": [-0.46, -0.34, -0.22, -0.1], "900 K": [-0.72, -0.55, -0.37, -0.19]}, "conductivity_mass_in_electron_masses": {"300 K": [48, 48, 48, 50], "600 K": [64, 64, 64, 66], "900 K": [78, 78, 78, 79]}, "seebeck_mass_in_electron_masses": {"300 K": [16, 16, 16, 16], "600 K": [13, 13, 13, 12], "900 K": [10, 10, 10, 10]}, "highest_power_factor_over_relaxation_time_1e10_W_per_m_K2_s": {"300 K": 3.8, "600 K": 4.3, "900 K": 4.2}, "doping_at_that_power_factor_per_cm3": {"300 K": 1e+21, "600 K": 1e+21, "900 K": 1e+21}, "seebeck_coefficient_at_that_power_factor_microvolt_per_K": {"300 K": 262, "600 K": 316, "900 K": 342}, "gap_of_these_bands_eV": 9.21}, "ground_state": {"method": "r²SCAN", "program": "dft", "energy_above_hull_meV_per_atom": 0, "magnetic_order": "none"}, "notes_on_the_results": {"notes": ["The holes are so heavy that they may hop rather than move in bands, which the calculation assumes.", "The bands are r²SCAN's, corrected by a fit to HSE06's own levels at 36 k-points. Near the edges the fit misses a point that is left out of it by about 1 meV, on average.", "The bands have a gap of 9.21 eV, against a gap of 7.80 eV in r²SCAN with spin–orbit coupling.", "Within 0.3 eV of their top, the valence bands have maxima at Γ (one valley), at Γ (one valley, 0.03 eV lower), at the zone-boundary point k = (0.5, 0.5, −0.5) (one valley, 0.03 eV lower), at Γ (one valley, 0.05 eV lower) and further off at other points. Here k is in the reciprocal axes of the conventional cell. Valleys with a barrier of under 15 meV between them count as one.", "The highest power factor is sought among the dopings of 10¹⁷ to 10²¹ per cm³ that give the coefficient the carriers' own sign, and leave the Fermi level within 0.5 eV of the gap. At 300, 600 and 900 K it is still rising at one of those limits."]}, "run_times": {"this_property": ["r²SCAN+SOC single point with band energies, 4 runs (28 atoms, 36 k-points): from 9 s (bands at 5 k-points) to 28 s (bands at 65 k-points) on 16 vCPUs, summing to 85 s.", "Gaussian-process model of a hybrid's correction to the bands, 3 runs: 1 s each on 4 vCPUs (AMD EPYC), summing to 3 s.", "HSE06+SOC single point with band energies, 3 runs (28 atoms, 12 k-points, light settings): from 68 s (bands at 12 k-points) to 98 s (bands at 9 k-points) on 32 vCPUs, summing to 4.4 min.", "BoltzTraP2, band interpolation and Boltzmann transport (28 atoms, 30 bands, 92 irreducible k-points): 7 s on 4 vCPUs (AMD EPYC).", "BoltzTraP2, band interpolation and search for valleys (28 atoms, 30 bands, 92 irreducible k-points): 2 s on 4 vCPUs (AMD EPYC).", "Together these used 2.7 vCPU-hours."]}}